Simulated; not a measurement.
{"formula": "K2LiTmCl6", "space_group": "P2_1/c", "property": "refractive index and optical absorption", "method": {"name": "r²SCAN+rVV10 by independent particles, moved to HSE06's gap, without excitons, local fields, phonons or spin–orbit coupling", "program": "our DFT code", "known_error": "We have no test with 4f electrons held in the core, and in our tests on 54 other crystals with direct gaps over 1.2 eV, it missed the refractive index measured below the gap by 3% on average."}, "notes": ["The 4f electrons of Tm are held in the core, so every transition from or to them is missing, and the real crystal can absorb light below these onsets.", "The onsets rest on HSE06's gap, which is too narrow in such halides, and leave out excitons, which lower a real edge and so take back part of that error. In our tests on five, that gap lay from 1.5 eV under the measured edge of absorption to 0.3 above it.", "The remaining notes are on the crystal's structure and ground state.", "Tm is calculated as trivalent, with its 4f electrons held in the core, so their moment and levels are left out. Its PAW file is pslibrary's, regenerated with an added f projector that was set by agreement with VASP.", "Tm's empty 4f level may really lie below the conduction band, and narrow the gap.", "The gap in r²SCAN+rVV10 is usually too narrow, unless a real 4f level lies inside it."], "values": {"refractive_index_at_long_wavelengths": 1.68, "electronic_permittivity": 2.83, "refractive_index_at_589_nm": 1.7, "birefringence_at_long_wavelengths": 0.003, "birefringence_at_589_nm": 0.003, "abbe_number": 46, "onset_of_direct_absorption_at_1_per_μm_eV": 7.05, "onset_above_band_gap_eV": 0.06, "onset_of_direct_absorption_at_10_per_μm_eV": 7.14, "direct_absorption_at_589_nm_per_μm": 0, "efficiency_of_an_ideal_solar_cell_0.5_μm_thick_by_direct_absorption_percent": 0.0}, "structure": {"cell": {"a": 6.995, "b": 7.214, "c": 12.173, "beta": 124.74}, "sites": [["K", "4e", 0.232, 0.0602, 0.7489], ["Li", "2a", 0, 0, 0], ["Tm", "2d", 0.5, 0, 0.5], ["Cl", "4e", 0.1619, 0.2039, 0.4604], ["Cl", "4e", 0.2604, 0.7041, 0.4621], ["Cl", "4e", 0.3239, 0.012, 0.2476]], "relaxed_in": "r²SCAN+rVV10", "starting_structure": "a calculated one from the Alexandria database"}, "ground_state": {"method": "r²SCAN+rVV10", "program": "our DFT code", "energy_above_hull_meV_per_atom": 6, "magnetic_order_without_4f_moments": "none"}, "notes_on_the_results": {"notes": ["Every transition is moved up by 0.91 eV, which makes the least direct gap 6.99 eV, as in HSE06. That is also its band gap.", "The transition across r²SCAN+rVV10's least direct gap, at Γ, is forbidden or nearly so: its Kane energy 2|p|²/m is under 0.01 eV. The first transition at that point whose mean Kane energy is 1 eV or more lies 0.11 eV higher.", "The polarisations' onsets lie close together: their spread, from where one reaches 1 per μm to where all do, is 0.03 eV.", "Up to 14 eV, the mean ε₂, smoothed by 0.1 eV, has peaks of 4.7 at 7.4 eV and 5.1 at 10.2 eV."]}, "run_times": {"this_property": ["Our DFT code, HSE06 single point with band energies (20 atoms, 12 k-points, bands at 8 k-points): 2.4 min on 16 vCPUs (AMD EPYC).", "Our DFT code, r²SCAN+rVV10 single point with independent-particle optics (20 atoms, 36 k-points, 18-point k-mesh for the optics, 183 bands, k·p interpolation between the k-points): 45 s on 16 vCPUs (Intel Xeon).", "Our DFT code, r²SCAN+rVV10 single point with independent-particle optics (20 atoms, 36 k-points, 1 k-point for the optics, 68 empty bands): 22 s on 16 vCPUs (Intel Xeon).", "Together these used 55 vCPU-minutes."]}}